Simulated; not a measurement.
{"reaction": "[Bi(C₂H₈N₂)(H₂O)₅]³⁺ ⇌ [Bi(C₂H₈N₂)(OH)(H₂O)₄]²⁺ + H⁺", "what": "Loss of a proton from Bi(III) with 1 × ethylenediamine, at a net charge of +3", "ligand": {"name": "ethylenediamine", "as_a_neutral_molecule": "C₂H₈N₂", "SMILES_without_its_movable_protons,_and_with_its_donors_numbered": "[NH2:1]CC[NH2:2]"}, "about": "An equilibrium in water at 25 °C and infinite dilution, of the sort that decides what wet etches, cleans and polishes dissolve and keep in solution. A complex here has one central atom, and is given in its lowest form found, with whatever number of bound waters that has. Ions and ligands are crossed to fill series, so many of these species would really precipitate, polymerise or react further, or form too slowly to be seen, and none of that is considered.", "series": ["Loss of a proton from M(III) with 1 × ethylenediamine, at a net charge of +3", "Loss of a proton from Bi(III) with 1 × L, at a net charge of +3", "Loss of a proton from Bi(III) with n × ethylenediamine, at a net charge of +3", "Loss of a proton from Bi(III) with 1 × ethylenediamine, at a net charge of q"], "method": {"solvent": "There are two models of the water, both inside a continuum. The fuller one gives each solute 12 explicit outer waters, beyond any that are bound to its centre. The other has no outer waters. The continuum has no hydrogen bonds, and hydrates small or highly charged ions too weakly, so without outer waters a reaction that neutralises charge is often too favourable by many powers of ten.", "structures": "The learned potential OrbMol-v2, with a cheap continuum and corrections from DFT, searched the number of bound waters, the donors, the protons' places, the shape and the conformation. The lowest forms were then relaxed in B3LYP-D4 by PySCF, in C-PCM water with SMD's radii, with def2-SVP on H to F, def2-TZVP on heavier atoms (less the main groups' f functions), and diffuse functions on N, chalcogens and halogens. They were ranked by their free energy in ωB97M-V, the main method, less 8 kJ/mol for each bound water, which is our estimate of its gain from outer waters. The lowest was given outer waters, as were any close second and any likely form with one or two more bound waters, which may last only among outer ones. The lowest of those was then taken, by that method and the potential's vibrations, or by DFT's own where those were in doubt. It's used in every method. The model with no outer waters uses the form from which that cluster was begun, which needn't be its own lowest. Except under its clusters, a species is described below as it is with no outer waters.", "outer_waters": "The learned potential searched about 250 arrangements of the outer waters on that form, and B3LYP-D4 relaxed the whole of the likeliest cluster in which the solute keeps its protons and ligands. Its vibrations are from one-sided differences of DFT's forces, less the potential's estimate of their anharmonic error. A solute X has the chemical potential of X(H₂O)₁₂, less that of (H₂O)₁₂ at a twelfth of the liquid's concentration. One minimum so stands for the liquid's many arrangements. Bound waters may come off as it relaxes, which leaves more than 12 outer ones, and those further ones are subtracted at water's own chemical potential. The solute's conformation isn't searched again among the waters, so it may keep an inner hydrogen bond that they would really open. A free ligand, or an ion with only water's ligands, usually has the mean of two or three independent searches. Any CCSD(T) value with outer waters is ωB97M-V's, plus what CCSD(T) changes in the reaction without them, in which each proton is for this counted as H₃O⁺ less H₂O. There is none if a species has another form among the waters.", "free_energies": "All methods share the terms for nuclear motion: a rigid rotor with B3LYP-D4's unscaled harmonic vibrations, from differences of its forces, with Grimme's free-rotor entropy for modes under about 100 cm⁻¹. Small imaginary wavenumbers, which waters' nearly free turns often give, count as real. The terms include the spin's multiplicity and the symmetry number, which for a complex and its clusters is that of its donors on the nearest ideal polyhedron, halved if it's chiral and its ligand isn't. A linear complex has the whole molecule's, if that is larger. Other forms, conformers and orbital degeneracy aren't counted. Solutes are at 1 mol/L, and water is the pure liquid.", "energies": "Final energies are single points by PySCF, in the def2-TZVPD basis with density fitting, in SMD's continuum of water at 25 °C, with SMD18's radii for Br and I and at least 2 Å for each metal. Elements past Kr have def2's scalar-relativistic core potentials, and there is no other relativity, no spin–orbit coupling and no counterpoise correction. The second continuum is C-PCM, with 1.2 times the van der Waals radii (1.32 Å for H, and at least 2.4 Å for metals) and no surface tensions. The values in a vacuum are on the same structures. There most ions with two or more negative charges don't bind their last electrons, which only the basis holds in. CCSD(T) is a composite estimate of its basis limit in a vacuum, with ωB97M-V's solvation energy added: Hartree–Fock in quadruple zeta, MP2's correlation extrapolated from triple and quadruple zeta (both by PySCF), and Psi4's DLPNO-CCSD(T) less its local MP2 in triple zeta, with its normal cut-offs, but for a tight one on pairs and looser ones on triples. The bases are jun-cc-pV(n+d)Z for H, B to F and Al to Cl, cc-pwCVnZ for the d block, and aug-cc-pwCVnZ less its highest diffuse shell for the heavier p block, with core potentials from Cu on. The d block's outer cores and the heavier p block's d shells are correlated, and other cores are frozen. On 14 small reactions of ours, the local approximation was 0.014 eV (0.6% of their mean size) from canonical CCSD(T) on average, and at most 0.04 eV (3%), and bound every complex a little too weakly.", "water": "With outer waters, a water molecule's chemical potential is the step from (H₂O)₁₂ to (H₂O)₁₃, by the means of about 16 searches of each. Without them, it's that of one molecule in the continuum, at 55.34 mol/L.", "protons": "With outer waters, the proton's chemical potential is calculated, as the step from (H₂O)₁₂ to H⁺(H₂O)₁₂. Without them it isn't calculated: its hydration free energy is −1112.5 kJ/mol, which Tissandier and colleagues derived from measurements (as given by Kelly, Cramer and Truhlar, J. Phys. Chem. B 111, 408).", "properties": "Charges, spins and Wiberg's bond orders are of ωB97M-V's orbitals in SMD, in intrinsic atomic orbitals that are built on the free atoms' Hartree–Fock orbitals. The frontier levels are that calculation's too, where the lowest empty one is often a diffuse state, and the dipole is about the centre of mass.", "tests": "Of 464 species that were searched again with twice the starts, 13 came out over 14 kJ/mol lower with outer waters, which is 2.5 powers of ten in a constant, and 13 as much higher. The largest fall was 25 kJ/mol. Of 925 searches of outer waters on ions that had several, 1 ended over 25 kJ/mol above their middle one, or the lower of two. Such a stray is left out, but wouldn't be noticed in a complex with a ligand, which nearly always has only one. In 189 reactions with no outer waters, ωB97M-V/def2-QZVPPD was 2.9 kJ/mol from the main method on average (4.2% of their free energies' mean size). In 189 reactions with no outer waters, ωB97M-V by Psi4 was 0.9 kJ/mol from the main method on average (1.3% of their free energies' mean size).", "runs": "The runs below include those on rival forms, whose warnings needn't apply to the forms that are used."}, "results": [{"model": "with 12 outer waters", "equation": "[Bi(C₂H₈N₂)(H₂O)₅]³⁺ ⇌ [Bi(C₂H₈N₂)(OH)(H₂O)₄]²⁺ + H⁺", "known_error": "Against 183 pKa values of complexes and oxoacids that were measured, or follow from measured constants, ωB97M-V's values with 12 outer waters were 1.6 powers of ten off on average (26% of their mean size), with a mean error of −0.3. The other methods' average misses were: PBE0-D3(BJ) 2.2, r²SCAN-D4 2.6, CCSD(T) 2.1 (on 81). Between like-charged cases that differ only in the ion or the ligand, the 1548 changes were off by 55% of their measured mean size, and 90% of the 1221 of a power of ten or more had the right sign. Within one oxidation state, the 563 changes were off by 80% of their measured mean size, and 85% of the 362 of a power of ten or more had the right sign. The check of ωB97M-V, whose marks were 2 powers of ten, 50% and 85%, was missed. For the 15 with this case's charges, the mean error was −0.6, with a standard deviation of 1.4. For the 4 with this ion, the mean error was +0.4. Too few have this ligand to give an error for those.", "scatter": "Independent searches of one solute's outer waters scatter by about 6 kJ/mol, which here is a standard deviation of about 1.4 in the value.", "pKa": {"ωB97M-V": 0.2, "PBE0-D3(BJ)": -0.5, "r²SCAN-D4": -1.3, "CCSD(T)": -0.8}, "agreement": "The 4 methods differ in sign, and span 1.5. They share the structures and the model of the water, whose errors aren't in that spread."}, {"model": "with no outer waters", "equation": "[Bi(C₂H₈N₂)(H₂O)₅]³⁺ ⇌ [Bi(C₂H₈N₂)(OH)(H₂O)₄]²⁺ + H⁺", "known_error": "Against 184 pKa values of complexes and oxoacids that were measured, or follow from measured constants, ωB97M-V's values with no outer waters were 3.7 powers of ten off on average (61% of their mean size), with a mean error of −1.6. The other methods' average misses were: PBE0-D3(BJ) 3.7, r²SCAN-D4 3.6, LC-ωPBE-D3(BJ) 3.8, CCSD(T) 4.3 (on 98). Between like-charged cases that differ only in the ion or the ligand, the 1583 changes were off by 91% of their measured mean size, and 87% of the 1256 of a power of ten or more had the right sign. Within one oxidation state, the 564 changes were off by 118% of their measured mean size, and 85% of the 363 of a power of ten or more had the right sign. The check of ωB97M-V, whose marks were 2 powers of ten, 50% and 85%, was missed. For the 15 with this case's charges, the mean error was −6.8, with a standard deviation of 3.8. For the 4 with this ion, the mean error was −2.9. Too few have this ligand to give an error for those.", "pKa": {"ωB97M-V": -2.2, "PBE0-D3(BJ)": 0.6, "r²SCAN-D4": -0.5, "LC-ωPBE-D3(BJ)": 0.5, "CCSD(T)": -1.5}, "agreement": "The 5 methods differ in sign, and span 2.8, or 127% of ωB97M-V's value. They share the structures and the model of the water, whose errors aren't in that spread.", "in_another_continuum": {"ωB97M-V in C-PCM": -9.0}}], "free_energy's_parts_kJ_per_mol": {"ωB97M-V energy in a vacuum": 225.9, "ωB97M-V SMD solvation": 929.1, "the protons' cited hydration": -1112.5, "B3LYP-D4 nuclear motion, with spin and symmetry": -55.0, "total with no outer waters": -12.5, "ωB97M-V change to the model with outer waters": 13.5, "total with 12 outer waters": 1.0}, "species": [{"species": "[Bi(C₂H₈N₂)(H₂O)₅]³⁺", "spin": "singlet", "coordination_number": 7, "shape": "distorted pentagonal bipyramidal", "bonds_to_the_centre": [{"donor": "amine N of C₂H₈N₂", "B3LYP-D4_lengths_Å": [2.394, 2.417], "ωB97M-V_bond_orders": [0.48, 0.45]}, {"donor": "H₂O", "B3LYP-D4_lengths_Å": [2.473, 2.486, 2.618, 2.635, 2.67], "ωB97M-V_bond_orders": [0.26, 0.26, 0.18, 0.17, 0.16]}], "ωB97M-V_charges_e": {"Bi": 1.75, "C₂H₈N₂": 0.62, "H₂O, on average": 0.13}, "most_positive_proton": {"on": "O", "ωB97M-V_charge_e": 0.438, "B3LYP-D4_bond_length_Å": 0.973}, "ωB97M-V_levels_eV": {"highest filled": -10.766, "lowest empty": 0.363}, "ωB97M-V_dipole_D": 1.59, "ωB97M-V_SMD_solvation_energy_kJ_per_mol": -1782.0, "CCSD_T1_diagnostic": 0.0112, "B3LYP-D4_zero_point_energy_kJ_per_mol": 619.9, "symmetry_number": 1, "searched": {"relaxations by the learned potential": 352, "constitutions ranked by DFT": 39, "forms that DFT began to relax": 12}, "other_forms": [{"form": "[Bi(C₂H₉N₂)(OH)(H₂O)₄]³⁺", "spin": "singlet", "shape": "pentagonal pyramidal", "donors": {"amine N of C₂H₉N₂": 1, "H₂O": 4, "OH": 1}, "the_ligands'_movable_protons_are_on": {"amine N": 1}, "free_energy_above_it_with_no_outer_waters_kJ_per_mol": {"ωB97M-V": 5.6, "PBE0-D3(BJ)": 6.1, "r²SCAN-D4": 2.5, "LC-ωPBE-D3(BJ)": 7.1}}, {"form": "[Bi(C₂H₈N₂)(H₂O)₄]³⁺", "spin": "singlet", "shape": "octahedral", "donors": {"amine N of C₂H₈N₂": 2, "H₂O": 4}, "free_energy_above_it_with_no_outer_waters_kJ_per_mol": {"ωB97M-V": 4.8, "PBE0-D3(BJ)": 3.6, "r²SCAN-D4": 7.1, "LC-ωPBE-D3(BJ)": 1.4}}], "B3LYP-D4_harmonic_wavenumbers_cm⁻¹": "14i 51 63 75 80 88 94 98 107 114 127 137 147 172 175 187 196 206 229 237 239 287 302 322 352 364 374 429 444 446 451 465 508 511 602 612 636 687 884 886 980 1019 1065 1086 1096 1148 1268 1303 1329 1383 1422 1452 1459 1557 1565 1567 1571 1579 1580 1606 3078 3082 3136 3148 3460 3469 3533 3541 3711 3728 3743 3745 3749 3797 3806 3822 3824 3828", "B3LYP-D4_atoms_Å": "Bi 0.000 0.000 0.000; N -1.772 -1.550 -0.547; C -1.276 -2.939 -0.666; C 0.047 -2.942 -1.414; N 1.004 -2.052 -0.718; H -2.195 -1.242 -1.428; H -2.503 -1.481 0.167; H -2.009 -3.568 -1.192; H -1.142 -3.339 0.350; H -0.086 -2.562 -2.437; H 0.449 -3.964 -1.472; H 1.807 -1.829 -1.314; H 1.378 -2.504 0.123; O -2.271 1.304 0.298; O 2.100 -0.185 1.552; O 2.105 1.003 -1.301; O -0.670 -1.062 2.146; O -0.360 0.312 -2.427; H 2.473 1.771 -0.834; H -2.114 2.197 0.646; H 0.375 0.871 -2.735; H -1.591 -0.866 2.390; H 2.183 -1.003 2.070; H 2.918 -0.131 1.031; H -2.751 1.442 -0.536; H 2.849 0.385 -1.394; H -1.177 0.793 -2.648; H -0.133 -0.751 2.895", "forms_compared_with_outer_waters": {"about": "Each is from its own search, and as DFT left it. Their free energies are by ωB97M-V and the learned potential's vibrations, and are unsure by about 10 kJ/mol. ", "forms": [{"form": "[Bi(C₂H₈N₂)(H₂O)₅]³⁺", "spin": "singlet", "shape": "capped trigonal prismatic", "donors": {"amine N of C₂H₈N₂": 2, "H₂O": 5}, "free_energy_kJ_per_mol": 0}, {"form": "[Bi(C₂H₈N₂)(H₂O)₆]³⁺", "spin": "singlet", "shape": "dodecahedral", "donors": {"amine N of C₂H₈N₂": 2, "H₂O": 6}, "free_energy_kJ_per_mol": 1}, {"form": "[Bi(C₂H₉N₂)(OH)(H₂O)₅]³⁺", "spin": "singlet", "shape": "pentagonal bipyramidal", "donors": {"amine N of C₂H₉N₂": 1, "H₂O": 5, "OH": 1}, "the_ligands'_movable_protons_are_on": {"amine N": 1}, "free_energy_kJ_per_mol": 10}]}, "its_clusters_with_outer_waters": [{"hydrogen_bonds_given_to_the_outer_waters": 12, "hydrogen_bonds_taken_from_them": 4, "ωB97M-V_charge_on_them_e": 0.57, "B3LYP-D4_bonds_to_the_centre_Å": {"amine N of C₂H₈N₂": [2.417, 2.422], "H₂O": [2.419, 2.508, 2.577, 2.682, 2.781]}, "ωB97M-V_chemical_potential_less_that_with_no_outer_waters_kJ_per_mol": -23.3}], "the_first_cluster's_B3LYP-D4_atoms_Å": "Bi 0.000 0.000 0.000; N -1.869 -1.419 -0.581; C -1.455 -2.816 -0.838; C -0.162 -2.833 -1.638; N 0.873 -2.067 -0.913; H -2.330 -1.007 -1.402; H -2.554 -1.385 0.176; H -2.242 -3.359 -1.382; H -1.307 -3.308 0.134; H -0.312 -2.364 -2.621; H 0.167 -3.871 -1.799; H 1.668 -1.845 -1.519; H 1.236 -2.607 -0.117; O -2.043 1.361 0.785; O 2.219 -0.436 1.442; O 1.945 1.868 -0.679; O -0.588 -1.134 2.158; O -0.306 0.366 -2.372; H 1.690 2.640 -0.116; H -1.639 1.967 1.454; H 0.162 1.165 -2.728; H -1.565 -1.018 2.348; H 2.251 -1.394 1.659; H 3.057 -0.190 0.989; H -2.420 1.933 0.061; H 2.837 1.572 -0.397; H -1.268 0.458 -2.622; H -0.132 -0.584 2.840; O -0.677 4.262 -1.674; H -0.182 4.221 -0.824; H -0.106 3.769 -2.301; O 0.926 0.681 3.544; H 1.609 0.404 2.885; H 1.343 0.627 4.417; O 4.338 0.646 0.081; H 5.031 1.087 0.597; H 4.805 0.174 -0.627; O 1.066 2.566 -3.087; H 1.627 2.380 -2.291; H 1.659 2.617 -3.851; O -0.598 2.751 2.633; H -0.039 2.052 3.057; H -0.986 3.265 3.357; O 0.831 3.956 0.664; H 0.328 3.598 1.439; H 1.340 4.709 0.999; O -4.664 -2.428 1.188; H -4.092 -3.135 0.848; H -5.104 -2.074 0.399; O -3.153 -0.514 2.530; H -3.015 0.211 1.882; H -3.739 -1.164 2.079; O -5.100 4.479 -0.874; H -5.621 4.229 -0.094; H -5.738 4.470 -1.605; O -2.939 0.536 -2.701; H -3.058 1.415 -2.254; H -3.314 0.631 -3.589; O 1.443 -3.046 1.888; H 0.596 -2.626 2.145; H 1.658 -3.674 2.594; O -2.932 2.816 -1.268; H -3.704 3.417 -1.140; H -2.143 3.389 -1.459"}, {"species": "[Bi(C₂H₈N₂)(OH)(H₂O)₄]²⁺", "spin": "singlet", "coordination_number": 7, "shape": "distorted pentagonal bipyramidal", "opposite_each_other": ["H₂O and OH"], "bonds_to_the_centre": [{"donor": "amine N of C₂H₈N₂", "B3LYP-D4_lengths_Å": [2.408, 2.433], "ωB97M-V_bond_orders": [0.44, 0.42]}, {"donor": "OH", "B3LYP-D4_lengths_Å": [2.153], "ωB97M-V_bond_orders": [0.66]}, {"donor": "H₂O", "B3LYP-D4_lengths_Å": [2.645, 2.648, 2.785, 2.87], "ωB97M-V_bond_orders": [0.17, 0.17, 0.11, 0.09]}], "ωB97M-V_charges_e": {"Bi": 1.67, "C₂H₈N₂": 0.56, "H₂O, on average": 0.09, "OH": -0.57}, "most_positive_proton": {"on": "O", "ωB97M-V_charge_e": 0.427, "B3LYP-D4_bond_length_Å": 0.972}, "ωB97M-V_levels_eV": {"highest filled": -10.25, "lowest empty": 0.53}, "ωB97M-V_dipole_D": 4.91, "ωB97M-V_SMD_solvation_energy_kJ_per_mol": -852.9, "CCSD_T1_diagnostic": 0.012, "B3LYP-D4_zero_point_energy_kJ_per_mol": 583.7, "symmetry_number": 1, "searched": {"relaxations by the learned potential": 176, "constitutions ranked by DFT": 22, "forms that DFT began to relax": 9}, "other_forms": [{"form": "[Bi(C₂H₈N₂)(OH)(H₂O)₃]²⁺", "spin": "singlet", "shape": "octahedral", "donors": {"amine N of C₂H₈N₂": 2, "H₂O": 3, "OH": 1}, "free_energy_above_it_with_no_outer_waters_kJ_per_mol": {"ωB97M-V": -7.6, "PBE0-D3(BJ)": -8.4, "r²SCAN-D4": -5.6, "LC-ωPBE-D3(BJ)": -10.7}}, {"form": "[Bi(C₂H₈N₂)(OH)(H₂O)₂]²⁺", "spin": "singlet", "shape": "square pyramidal", "donors": {"amine N of C₂H₈N₂": 2, "H₂O": 2, "OH": 1}, "free_energy_above_it_with_no_outer_waters_kJ_per_mol": {"ωB97M-V": -14.6, "PBE0-D3(BJ)": -16.6, "r²SCAN-D4": -12.2, "LC-ωPBE-D3(BJ)": -20.4}}], "B3LYP-D4_harmonic_wavenumbers_cm⁻¹": "36 45 54 60 64 77 81 87 112 128 135 143 150 163 164 171 182 189 191 230 239 279 285 296 307 319 372 403 409 421 439 472 503 599 606 664 835 880 884 976 1016 1050 1082 1093 1136 1266 1302 1329 1383 1421 1455 1470 1563 1570 1573 1574 1579 1590 3072 3076 3129 3141 3469 3470 3545 3546 3664 3746 3762 3762 3786 3803 3824 3841 3844", "B3LYP-D4_atoms_Å": "Bi 0.000 0.000 0.000; N 0.443 -1.782 1.559; C 0.535 -3.098 0.890; C 1.373 -2.971 -0.372; N 0.795 -1.930 -1.250; H 1.317 -1.561 2.046; H -0.299 -1.779 2.264; H -0.485 -3.422 0.641; H 0.979 -3.847 1.563; H 1.418 -3.940 -0.892; H 2.401 -2.673 -0.119; H -0.020 -2.292 -1.754; H 1.471 -1.627 -1.957; O -1.730 2.215 -0.580; O -0.731 0.896 2.378; O -1.917 -0.980 -0.012; O 2.738 0.108 0.498; O -0.556 0.566 -2.526; H -1.393 3.096 -0.351; H -2.559 -0.415 -0.472; H 0.031 1.192 2.904; H 3.075 0.956 0.167; H -1.193 1.277 -2.319; H 3.286 -0.561 0.057; H -2.615 2.175 -0.186; H -1.266 1.697 2.247; H -1.074 -0.117 -2.983", "forms_compared_with_outer_waters": {"about": "Each is from its own search, and as DFT left it. Their free energies are by ωB97M-V and the learned potential's vibrations, and are unsure by about 10 kJ/mol. ", "forms": [{"form": "[Bi(C₂H₈N₂)(OH)(H₂O)₄]²⁺", "spin": "singlet", "shape": "pentagonal bipyramidal", "donors": {"amine N of C₂H₈N₂": 2, "H₂O": 4, "OH": 1}, "free_energy_kJ_per_mol": 0}, {"form": "[Bi(C₂H₈N₂)(OH)(H₂O)₃]²⁺", "spin": "singlet", "shape": "octahedral", "donors": {"amine N of C₂H₈N₂": 2, "H₂O": 3, "OH": 1}, "free_energy_kJ_per_mol": 1}]}, "its_clusters_with_outer_waters": [{"hydrogen_bonds_given_to_the_outer_waters": 11, "hydrogen_bonds_taken_from_them": 5, "ωB97M-V_charge_on_them_e": 0.27, "B3LYP-D4_bonds_to_the_centre_Å": {"amine N of C₂H₈N₂": [2.44, 2.447], "OH": [2.197], "H₂O": [2.557, 2.674, 2.72, 2.827]}, "ωB97M-V_chemical_potential_less_that_with_no_outer_waters_kJ_per_mol": -16.8}], "the_first_cluster's_B3LYP-D4_atoms_Å": "Bi 0.000 0.000 0.000; N -1.278 0.678 1.973; C -2.111 -0.415 2.512; C -2.789 -1.152 1.366; N -1.773 -1.626 0.407; H -0.620 1.016 2.678; H -1.870 1.474 1.714; H -2.871 -0.023 3.205; H -1.458 -1.099 3.070; H -3.381 -1.993 1.759; H -3.471 -0.477 0.832; H -1.330 -2.489 0.734; H -2.193 -1.820 -0.509; O 2.497 0.208 -1.310; O -2.225 1.076 -1.136; O 1.225 -0.857 1.610; O -1.210 3.310 -2.268; O 0.684 -2.148 -1.208; O 0.937 2.392 0.740; H 2.878 1.101 -1.165; H 3.026 -0.437 -0.786; H -1.865 1.811 -1.699; H -2.532 0.348 -1.729; H 2.078 -1.156 1.221; H -1.098 3.723 -1.386; H -0.296 3.197 -2.630; H 0.524 -3.000 -0.739; H 0.232 -2.193 -2.082; H 1.247 2.224 1.663; H 0.193 3.045 0.770; O 1.460 0.166 -3.796; H 2.137 -0.018 -4.464; H 1.918 0.069 -2.919; O -0.445 -1.769 -3.675; H 0.225 -1.054 -3.835; H -0.355 -2.395 -4.409; O 3.615 -1.670 0.353; H 3.538 -2.639 0.151; H 4.467 -1.556 0.798; O 0.545 -4.396 0.326; H 0.400 -4.027 1.240; H -0.055 -5.150 0.230; O 1.769 1.322 3.104; H 2.709 1.388 3.327; H 1.664 0.453 2.626; O 0.272 -3.111 2.662; H 0.632 -2.239 2.326; H 0.891 -3.400 3.349; O 3.265 -4.327 -0.123; H 2.294 -4.456 0.000; H 3.438 -4.574 -1.044; O 1.299 2.949 -3.319; H 1.918 3.014 -2.558; H 1.332 2.002 -3.577; O -2.832 -1.212 -2.468; H -3.577 -1.291 -3.081; H -2.025 -1.420 -2.998; O 2.893 2.913 -1.024; H 2.222 2.867 -0.296; H 3.602 3.496 -0.716; O -1.162 4.080 0.461; H -2.030 3.647 0.661; H -1.201 4.966 0.850; O -3.410 2.562 0.778; H -4.276 2.948 0.581; H -3.185 1.977 0.012"}], "run_times": ["a search by a learned potential (OrbMol-v2, with a cheap continuum), with single points by B3LYP-D4 in C-PCM water in PySCF, 2 runs (3 to 37 atoms): 18 to 753 s each on 8 vCPUs (AMD EPYC).", "relaxation of the likeliest forms by B3LYP-D4 in C-PCM water, in PySCF, 2 runs (34 atoms): 463 to 1,123 s each on 16 vCPUs (AMD EPYC, Intel Xeon).", "a search by a learned potential (OrbMol-v2, with a cheap continuum), with single points and forces by B3LYP-D4 in C-PCM water in PySCF, 2 runs (33 to 34 atoms): 916 to 1,223 s each on 8 vCPUs (AMD EPYC, Intel Xeon).", "relaxation of the likeliest forms by B3LYP-D4 in C-PCM water, in PySCF (3 atoms): 17 s on 4 vCPUs (AMD EPYC).", "vibrations by B3LYP-D4 in C-PCM water, in PySCF (3 atoms): 5 s on 4 vCPUs (AMD EPYC).", "def2-TZVPD single points in PySCF, in four functionals in SMD water, and in ωB97M-V also in C-PCM and a vacuum, 11 runs (3 to 31 atoms): 11 to 1,350 s each on 4 vCPUs (AMD EPYC, Intel Xeon).", "vibrations by B3LYP-D4 in C-PCM water, in PySCF, 6 runs (21 to 28 atoms): 477 to 1,136 s each on 16 vCPUs (AMD EPYC, Intel Xeon).", "a search for forms with more bound waters by a learned potential (OrbMol-v2, with a cheap continuum), with single points by B3LYP-D4 in C-PCM water in PySCF, 2 runs (30 to 31 atoms): 90 to 167 s each on 8 vCPUs (AMD EPYC, Intel Xeon).", "a search of outer waters by a learned potential (OrbMol-v2, with a cheap continuum), 6 runs (60 to 67 atoms): 765 to 1,460 s each on 32 vCPUs (AMD EPYC, Intel Xeon).", "relaxation with outer waters by B3LYP-D4 in C-PCM water, in PySCF, 4 runs (60 to 64 atoms): 658 to 1,480 s each on 16 vCPUs (AMD EPYC, Intel Xeon).", "def2-TZVPD single points in PySCF, in three functionals in SMD water, 6 runs (60 to 67 atoms): 891 to 1,475 s each on 32 vCPUs (AMD EPYC).", "relaxation with outer waters by B3LYP-D4 in C-PCM water, in PySCF, 2 runs (66 to 67 atoms): 644 to 1,991 s each on 32 vCPUs (AMD EPYC).", "vibrations with outer waters by B3LYP-D4 in C-PCM water, in PySCF, 7 runs (64 to 66 atoms): 2,160 to 5,600 s each on 32 vCPUs (AMD EPYC, Intel Xeon).", "relaxation of the likeliest forms by B3LYP-D4 in C-PCM water, in PySCF (30 atoms): 858 s on 8 vCPUs (AMD EPYC)."]}